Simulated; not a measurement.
{"formula": "BaMg(CO3)2", "space_group": "R-3", "property": "point defect", "of": {"defect": "F on O's site"}, "method": {"name": "r²SCAN supercell at one k-point, searched from several starting structures in PBEsol, relaxed in VASP, given its energies by single points in our DFT code, corrected for its size, and set against HSE06's band edges", "program": "VASP 6.6.1 for the supercells' structures, with our DFT code for their energies, our DFT code for the band edges and the permittivity, and pydefect 0.10.1 for the correction", "known_error": "Twenty donors' levels were 0.15 eV from measured ones on average, but the seven deeper than 0.1 eV were 0.4 off and the worst 1.4; formation energies were 0.5 eV off for Schottky and Frenkel pairs, nearly all in halides, and a like calculation of neutral oxygen vacancies was 0.8 eV off. All those tests but the oxygen vacancies' had VASP's energies for the supercells, and not our DFT code's. The cells weren't relaxed again in our DFT code, which would usually change the energies only slightly. A capture's relaxation and emission peak are more sensitive to that."}, "notes": ["Charges from +1 to −1 were calculated, in a supercell of 60 atoms whose images lie 9.5 Å apart. There, at one mean-value k-point, away from Γ, VASP relaxed ten defect structures with PBEsol, and then, with r²SCAN, the best at each charge that the defect held. A relaxation stops, often at its first step in the second functional, once it is predicted to gain under 4 meV more in the first or 8 meV in the second, and that gain is counted. One that runs out of steps may have up to 50 meV left. The size correction (after Kumagai and Oba) uses a static permittivity of 9.2 to 12.8 by axis.", "The remaining notes are on the crystal's structure and ground state.", "The gap in r²SCAN is typically 20 to 30% too narrow, by our tests."], "caution": "Some of these results are doubtful; see the notes after them.", "values": {"host_band_gap_eV": 6.25, "stable_charges": [1, 0, -1], "transition_levels": [{"charges": "+1/0", "above_valence_band_eV": 3.31, "below_conduction_band_eV": 2.95}, {"charges": "0/-1", "above_valence_band_eV": 3.46, "below_conduction_band_eV": 2.8}], "formation_energy_with_fermi_level_at_valence_band_top_eV": {"+1": -0.96, "0": 2.35, "-1": 5.8}, "formation_energy_with_fermi_level_in_mid_gap_eV": 2.17, "growth_for_these_energies": {"favours_the_defect": "most", "chemical_potentials_from_elements_at_0_K_eV": {"F": -3.3, "O": -2.05}, "in_equilibrium_with": ["elemental C", "solid MgCO₃ from the Materials Project", "solid CO₂ from the Materials Project", "solid MgF₂ from the Materials Project"]}, "unpaired_electrons": {"+1": 0, "0": 1, "-1": 0}, "capture_of_a_carrier": {"charge_before": 0, "captures": "hole", "zero_phonon_line_eV": 3.31, "relaxation_energy_eV": null, "mean_phonon_energy_meV": null, "huang_rhys_factor": null, "classical_barrier_to_nonradiative_capture_eV": null, "emission_peak_if_radiative_eV": null, "emission_width_at_300_K_eV": null}}, "structure": {"cell": {"a": 5.031, "c": 16.669}, "sites": [["Ba", "3a", 0, 0, 0], ["Mg", "3b", 0, 0, 0.5], ["C", "6c", 0, 0, 0.2395], ["O", "18f", 0.0408, 0.4908, 0.9083]], "relaxed_in": "r²SCAN", "starting_structure": "a calculated one from the Alexandria database"}, "ground_state": {"method": "r²SCAN", "program": "our DFT code", "energy_above_hull_meV_per_atom": 2, "magnetic_order": "none"}, "notes_on_the_results": {"notes": ["Aligned by the mean electrostatic potential, HSE06's valence-band top lies 0.90 eV below r²SCAN's, and its conduction-band bottom 0.45 eV above r²SCAN's, whose gap is 4.90 eV with the supercell's settings. Unless it is said below, a deep level stays put while those edges move, so its depth changes by that edge's shift.", "The formation energies and levels are from single points in our DFT code with r²SCAN, at the same k-point, on the structures that VASP relaxed: the perfect cell's and the defect's at charges of +1, 0 and −1. The elements' energies are our DFT code's too, as the chemical potentials are. The structures, the spins, the orbitals that decide which states count and the relaxation that follows a capture are VASP's. So are r²SCAN's own gap and band edges above, and the energy by which the perfect crystal traps a carrier, which therefore compares only roughly with the energies here.", "At a charge of +1, it has 1 C at 1.46 Å and 1 Mg at 2.18 Å, where O had 1 C at 1.28 Å and 1 Mg at 2.06 Å. At a charge of 0, with one unpaired electron and 54% of the atoms' spin on one C, it has 1 Mg at 1.94 Å, 1 C at 2.32 Å and 2 Ba at 2.67 to 2.84 Å, where O had 1 C at 1.28 Å, 1 Mg at 2.06 Å and 1 Ba at 2.82 Å, and lies 0.5 Å off the site. At a charge of −1, it has 1 Mg at 1.93 Å, 2 Ba at 2.58 to 2.72 Å and 1 C at 2.60 Å, where O had 1 C at 1.28 Å and 1 Mg at 2.06 Å, and lies 0.8 Å off the site, and one C atom has moved 0.8 Å away from the defect's site.", "These energies put the crystal 2 meV per atom above its competing phases of other formulas, which is within the functional's error, so it is taken as level with them, which narrows the chemical potentials' range or fixes them.", "At a charge of 0 the defect can capture a hole from the valence-band top, which frees 3.31 eV. The energy that the atoms then give to phonons is uncertain, since before they move the captured carrier may lie partly in a band, so it isn't given, and nor is what follows from it. Any error in HSE06's gap passes into these energies. The hole is taken from its band's edge, though by this method it first traps itself in this crystal, by 0.81 eV, which would lower the zero-phonon line by as much.", "F₂ and O₂ are taken as no richer than at 1000 K and 1 bar, and all else is at 0 K. With the Fermi level less than 0.96 eV above the valence-band top, or less than 0.45 eV below the conduction-band bottom, its energy is below zero, so it would form until it had pushed the Fermi level back. The supercell's shape and volume were held, and the strain around this F reaches its images, so the formation energies may be too high or too low.", "The charge 0 is stable by only 0.07 eV, which is within this method's error, so it may not be stable at all. Only the nearest neighbours are listed, so longer bonds may be left out. HSE06 often makes so wide a gap too narrow, by a few tenths of an eV or, in the widest, by over 2 eV, so levels may lie further from one edge or both than is given, and one just inside the true gap may be missed. The edges' error also passes into the formation energies of charged states, and of those with a shallow or localised carrier.", "Another form of this crystal is 1 meV per atom lower, so this one may be unstable to a distortion that this supercell can't hold."]}, "run_times": {"this_property": ["Our DFT code, r²SCAN single point, 2 runs (10 atoms): 4 s (81 k-points) and 7 s (320 k-points) on 4 vCPUs (Intel Xeon).", "Our DFT code, HSE06 single point (10 atoms, 50 k-points): 8 s on 16 vCPUs (AMD EPYC).", "Our DFT code, r²SCAN single point with band energies (10 atoms, 196 k-points, bands at 4 k-points): 7 s on 4 vCPUs (Intel Xeon).", "Our DFT code, r²SCAN DFPT Γ-point phonons, permittivity and Born charges with their ground state (10 atoms, 81 k-points, further k-points of its own for the field's response): 10 s on 16 vCPUs (AMD EPYC).", "pydefect, finite-size charge corrections, 12 runs: 2 to 3 s each on 4 vCPUs (AMD EPYC), summing to 29 s.", "Our DFT code, r²SCAN single point, 4 runs (60 atoms, 1 k-point): from 19 s to 48 s (spin-polarised) on 4 vCPUs (Intel Xeon), summing to 1.9 min.", "Its runs, timed or not, include those on the perfect crystal, and any on an element, but not those behind its hull of competing phases."]}}